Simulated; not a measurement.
{"formula": "V8C7", "space_group": "P4_332", "property": "Bader charges", "method": {"name": "r²SCAN, with Bader's analysis of the density", "program": "our DFT code", "known_error": "In our tests on over 100 crystals, our DFT code's and VASP's mean charges of an element differed by 0.01 e in the median, and by about 0.3 e at most, in perchlorates, where our DFT code's match a calculation with all the electrons."}, "notes": ["Sites are numbered by element in the order of the structure's list, and are given only where an element's atoms differ by 0.05 e or more.", "A Bader charge is not an oxidation state: in a salt it's usually smaller, and in an alloy it also counts how the atoms share the space.", "Our own script averages the atoms' charges, and gives any maximum of the density on a bond between two like atoms of a non-metal or metalloid to those atoms.", "Electrons between the atoms, as in an electride, count as an atom's unless the density has a maximum there."], "structure": {"cell": {"a": 8.3}, "sites": [["V", "8c", 0.3783, 0.3783, 0.3783], ["V", "24e", 0.1051, 0.1312, 0.8779], ["C", "4a", 0.125, 0.125, 0.125], ["C", "12d", 0.125, 0.3742, 0.8758], ["C", "12d", 0.125, 0.6293, 0.6207]], "relaxed_in": "r²SCAN", "starting_structure": "a calculated one from the Materials Project"}, "values": {"mean_charges_e": {"V": 1.48, "C": -1.69}, "charges_of_unlike_sites_e": {"V1": 1.56, "V2": 1.45, "C1": -1.75, "C2": -1.71, "C3": -1.65}, "mean_basin_volumes_Å3": {"V": 8.4, "C": 10.8}}, "ground_state": {"method": "r²SCAN", "program": "our DFT code", "energy_above_hull_meV_per_atom": 3, "magnetic_order": "none"}, "run_times": {"this_property": ["Our DFT code, r²SCAN single point with Bader charges (60 atoms, 256 k-points): 62 s on 16 vCPUs (AMD EPYC)."]}}